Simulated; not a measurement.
{"formula": "Ba2MnGe2O7", "space_group": "P-42_1m", "property": "band gap", "method": {"name": "HSE06, without phonons or spin–orbit coupling", "program": "dft", "known_error": "In our tests on eight chalcogenides of divalent manganese, HSE06 missed the measured gap by 0.3 eV on average, and was about 1 eV too narrow in the one oxide."}, "notes": ["Excitations within a partly filled d shell can absorb light far below this gap.", "The remaining notes are on the crystal's structure and ground state.", "r²SCAN+U can choose the wrong magnetic order, or give one to a crystal that really has none."], "structure": {"cell": {"a": 8.522, "c": 5.531}, "sites": [["Ba", "4e", 0.1656, 0.6656, 0.4922], ["Mn", "2a", 0, 0, 0], ["Ge", "4e", 0.361, 0.861, 0.0448], ["O", "2c", 0, 0.5, 0.8372], ["O", "4e", 0.3618, 0.8618, 0.7329], ["O", "8f", 0.0784, 0.1891, 0.8062]], "relaxed_in": "r²SCAN+U (U = 1.7 eV on Mn)", "starting_structure": "a calculated one from the Materials Project"}, "values": {"band_gap_eV": 3.57, "gap_type": "indirect", "valence_top_at": "M", "conduction_bottom_at": "Γ", "least_direct_gap_eV": 3.61, "least_direct_gap_at": "Γ", "sizes_of_the_largest_moments_within_atomic_spheres_μB": {"Mn": 4.08}}, "ground_state": {"method": "r²SCAN+U", "program": "dft", "energy_above_hull_meV_per_atom": 0, "band_gap_eV": 2.61, "magnetic_order": "antiferromagnetic"}, "run_times": {"this_property": ["HSE06 single point (24 atoms, 16 k-points, spin-polarised): 40 s on 16 vCPUs (AMD EPYC)."]}}